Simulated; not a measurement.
{"material": "Sr₀.₅Ca₀.₅SnO₃/SrZr₀.₇₅Ti₀.₂₅O₃ on Sr₀.₅Ca₀.₅SnO₃(001)", "family": "junctions of perovskite oxides", "design": {"substrate": "Sr0.5Ca0.5SnO3", "face": "001", "first": "Sr0.5Ca0.5SnO3", "second": "SrZr0.75Ti0.25O3"}, "junction": "Sr₀.₅Ca₀.₅SnO₃/SrZr₀.₇₅Ti₀.₂₅O₃ on Sr₀.₅Ca₀.₅SnO₃(001)", "structure": "perovskite", "substrate": "Sr₀.₅Ca₀.₅SnO₃", "face": "(001)", "method": {"program": "dft", "version": "0.2.0 for most permittivities and relaxations of superlattices", "settings": "PAW at 520 eV. Each layer is relaxed in r²SCAN as a strained bulk crystal. Its band edges are those of a dielectric-dependent hybrid, which is PBE0 with its share of exact exchange set once to the inverse of the layer's electronic permittivity in r²SCAN. r²SCAN adds the shifts from a finer k-mesh and from spin–orbit coupling. The potentials at the atoms of an r²SCAN superlattice line up the two layers, whose middles are held while the interfaces relax, and the barriers are the mean of its two interfaces'."}, "check_against_measurements": {"summary": "The barrier for holes was compared with five measured junctions (Schafranek et al., 2011; Treske et al., 2015; Baniecki et al., 2017; Kim et al., 2019; Hoffmann et al., 2026), which are too few for a verdict. Two of the five are photoemission values that their authors think 0.3 and 0.4 eV too small, and two more junctions were left out since laboratories disagree. Its mean error was 0.58 eV in a value, more than the measured values' mean size of 0.34 eV, and 0.43 eV in a change between two junctions, which beats predicting no change (0.73 eV) only through one of the five. Two barriers calculated as 1.1 eV were measured as 0.16 and 0.30 eV, and one calculated as −0.54 eV as 0.15 eV. HSE06, which hadn't been chosen beforehand, did better on the same five, with 0.37 eV in a value and 0.16 eV in a change. The barrier for electrons did worse than predicting no change, with a mean error of 1.2 eV on six junctions, whose values were derived from valence offsets and gaps, or from tunnelling fits that their authors call underestimates (Kim et al., 2017 and 2019; Cho et al., 2021). Alloys and the gaps are unchecked.", "properties": {"barrier for holes": {"bar": "missed, with too few cases, an error in a change of 0.43 eV, against a bar of 0.35 and 0.73 for predicting no change, and an error in a value of 0.58 eV, against a bar of 0.17", "least_change_taken_as_resolved": "0.75 eV"}}, "failed": {"barrier for electrons": "an error in a change of 0.83 eV, against a bar of 0.13 and 0.27 for predicting no change"}}, "warnings": "An alloy is one small ordered cell, the interfaces are undoped, and the atoms don't vibrate. Whether a layer could be grown, or would relax its strain, separate or take another structure, is untested. Each bulk layer keeps a centre of inversion, so a ferroelectric is calculated unpolarised. The superlattice's free planes can polarise. In five junctions with a titanate, barring their moves in the plane changed the r²SCAN line-up by up to 0.05 eV. Relaxed in the DFT code's r²SCAN, eleven alloys' lattice constants lay from 0.1% below to 0.8% above the interpolated ones, so an alloy's strains can be out by that much. Two B cations in equal amounts are in rock-salt order, whose gap may be far from a random alloy's. The layers share an AO plane at one interface and a BO₂ plane at the other, and the barriers are the mean of the two. Those planes leave no charge even where the cations' valences differ, so any electron gas is left out.", "definitions": "The barrier for electrons is the second layer's conduction edge less the first's, and that for holes is the first's valence edge less the second's. Of the four methods, the last is the result, and the only one that the check against measurements speaks of. The substrate only sets the lattice in the plane. Strain is positive under tension, against a lattice that in an alloy is interpolated linearly between calculated ones.", "barriers_from_the_first_layer_into_the_second_eV": {"r²SCAN": {"electrons": 0.393, "holes": -0.132}, "HSE06": {"electrons": 0.667, "holes": -0.215}, "dielectric-dependent hybrid": {"electrons": 0.586, "holes": -0.412}, "that hybrid with spin–orbit coupling": {"electrons": 0.582, "holes": -0.412}}, "calculated_alignment": "staggered (type II)", "layers": [{"material": "Sr₀.₅Ca₀.₅SnO₃", "is_an_ordered_model_of_an_alloy": true, "strains_along_the_cell_vectors_in_the_plane_percent": [0.0, 0.0], "principal_strains_in_the_plane_percent": [0.0, 0.0], "strain_along_the_growth_percent": 0.15, "mean_bonds_A": {"Sn–O": 2.063}, "mean_B_O_B_angles_degrees": {"in the plane": 152.1, "across the plane": 151.8}, "electronic_permittivity_r2scan": 3.96, "share_of_exact_exchange": 0.252, "orbitals_of_the_edges_r2scan": {"valence": {"O 2p": 0.99, "Sr 4p": 0.006}, "conduction": {"O 2s": 0.24, "O 2p": 0.223, "Sn 5s": 0.412, "Sr 5s": 0.06, "Ca 4s": 0.057}}, "gap_eV": {"r²SCAN": 2.94, "HSE06": 3.871, "dielectric-dependent hybrid": 4.618, "that hybrid with spin–orbit coupling": 4.622}, "structure_before_relaxing_A": {"symbols": ["O", "O", "O", "O", "O", "O", "O", "O", "O", "O", "O", "O", "Sn", "Sn", "Sn", "Sn", "Sr", "Ca", "Sr", "Ca"], "cell": [[5.658, 0.0, 0.0], [0.0, 5.658, 0.0], [0.0, 0.0, 8.001]], "positions": [[1.27305, 1.55595, -0.200041], [4.10205, 1.27305, 0.200041], [1.55595, 4.38495, -0.200041], [4.38495, 4.10205, 0.200041], [0.282878, 0.0, 2.00025], [2.546122, 2.829, 2.00025], [1.27305, 1.55595, 4.200541], [4.10205, 1.27305, 3.800459], [1.55595, 4.38495, 4.200541], [4.38495, 4.10205, 3.800459], [-0.282878, 0.0, 6.00075], [3.111878, 2.829, 6.00075], [0.0, 0.0, 0.0], [2.829, 2.829, 0.0], [0.0, 0.0, 4.0005], [2.829, 2.829, 4.0005], [2.829, 0.0, 2.00025], [0.0, 2.829, 2.00025], [2.829, 0.0, 6.00075], [0.0, 2.829, 6.00075]]}, "structure_after_relaxing_A": {"symbols": ["O", "O", "O", "O", "O", "O", "O", "O", "O", "O", "O", "O", "Sn", "Sn", "Sn", "Sn", "Sr", "Ca", "Sr", "Ca"], "cell": [[5.658, 0.0, 0.0], [0.0, 5.658, 0.0], [0.0, 0.0, 8.012763]], "positions": [[1.151074, 1.674109, 7.607085], [4.004111, 1.181373, 0.293505], [1.653889, 4.476627, 7.719258], [4.506926, 3.983891, 0.405678], [0.416208, 0.239797, 2.003191], [2.303076, 2.872284, 2.003191], [1.151074, 1.674109, 4.41206], [4.004111, 1.181373, 3.712877], [1.653889, 4.476627, 4.299887], [4.506926, 3.983891, 3.600704], [5.241792, -0.239797, 6.009572], [3.354924, 2.785716, 6.009572], [0.0, 0.0, 0.0], [2.829, 2.829, 0.0], [0.0, 0.0, 4.006382], [2.829, 2.829, 4.006382], [2.864913, -0.202223, 2.003191], [-0.046225, 2.601161, 2.003191], [2.793087, 0.202223, 6.009572], [0.046225, 3.056839, 6.009572]]}}, {"material": "SrZr₀.₇₅Ti₀.₂₅O₃", "is_an_ordered_model_of_an_alloy": true, "strains_along_the_cell_vectors_in_the_plane_percent": [-1.43, -1.43], "principal_strains_in_the_plane_percent": [-1.43, -1.43], "strain_along_the_growth_percent": 1.3, "mean_bonds_A": {"Zr–O": 2.082, "Ti–O": 1.975}, "mean_B_O_B_angles_degrees": {"in the plane": 157.6, "across the plane": 162.6}, "electronic_permittivity_r2scan": 4.54, "share_of_exact_exchange": 0.22, "orbitals_of_the_edges_r2scan": {"valence": {"O 2p": 0.987}, "conduction": {"O 2p": 0.018, "Zr 4d": 0.28, "Ti 3d": 0.7}}, "gap_eV": {"r²SCAN": 3.201, "HSE06": 4.323, "dielectric-dependent hybrid": 4.792, "that hybrid with spin–orbit coupling": 4.791}, "structure_before_relaxing_A": {"symbols": ["O", "O", "O", "O", "O", "O", "O", "O", "O", "O", "O", "O", "Zr", "Zr", "Zr", "Ti", "Sr", "Sr", "Sr", "Sr"], "cell": [[5.658, 0.0, 0.0], [0.0, 5.658, 0.0], [0.0, 0.0, 8.188388]], "positions": [[1.27305, 1.55595, -0.204699], [4.10205, 1.27305, 0.204699], [1.55595, 4.38495, -0.204699], [4.38495, 4.10205, 0.204699], [0.282914, 0.0, 2.047097], [2.546086, 2.829, 2.047097], [1.27305, 1.55595, 4.298893], [4.10205, 1.27305, 3.889495], [1.55595, 4.38495, 4.298893], [4.38495, 4.10205, 3.889495], [-0.282914, 0.0, 6.141291], [3.111914, 2.829, 6.141291], [0.0, 0.0, 0.0], [2.829, 2.829, 0.0], [0.0, 0.0, 4.094194], [2.829, 2.829, 4.094194], [2.829, 0.0, 2.047097], [0.0, 2.829, 2.047097], [2.829, 0.0, 6.141291], [0.0, 2.829, 6.141291]]}, "structure_after_relaxing_A": {"symbols": ["O", "O", "O", "O", "O", "O", "O", "O", "O", "O", "O", "O", "Zr", "Zr", "Zr", "Ti", "Sr", "Sr", "Sr", "Sr"], "cell": [[5.658, 0.0, 0.0], [0.0, 5.658, 0.0], [0.007844, -0.00577, 8.223461]], "positions": [[1.104627, 1.729316, 7.981021], [3.922778, 1.096587, 0.230506], [1.743065, 4.555643, 7.992955], [4.561217, 3.922914, 0.24244], [0.323039, 0.066046, 2.066099], [2.534022, 2.877832, 2.126989], [1.342017, 1.577548, 4.34202], [4.079931, 1.331554, 3.889903], [1.585912, 4.320676, 4.333558], [4.323827, 4.074682, 3.881441], [5.342805, -0.071816, 6.157362], [3.131822, 2.774398, 6.096472], [0.0, -0.0, -0.0], [2.829, 2.829, -0.0], [0.003922, -0.002885, 4.11173], [2.832922, 2.826115, 4.11173], [2.843183, -0.124563, 2.123591], [-0.007398, 2.72032, 2.124615], [2.82266, 0.118793, 6.09987], [0.015241, 2.93191, 6.098846]]}}], "superlattice": {"thicknesses_A": {"Sr₀.₅Ca₀.₅SnO₃": 22.0, "SrZr₀.₇₅Ti₀.₂₅O₃": 26.7}, "atoms_held": [1, 3, 6, 8, 11, 14, 17, 20, 23, 26, 29, 31, 34, 36, 39, 42, 45, 48, 51, 53, 56, 59, 63, 66, 70, 73, 76, 79, 82, 85, 89, 92, 95, 98, 102, 105, 108, 111, 115, 118], "structure_before_relaxing_A": {"symbols": ["O", "O", "O", "O", "O", "O", "O", "O", "O", "O", "O", "O", "O", "O", "O", "O", "O", "O", "O", "O", "O", "O", "O", "O", "O", "O", "O", "O", "O", "O", "O", "O", "O", "Sn", "Sn", "Sn", "Sn", "Sn", "Sn", "Sn", "Sn", "Sn", "Sn", "Sn", "Sr", "Sr", "Sr", "Ca", "Ca", "Ca", "Sr", "Sr", "Ca", "Ca", "Ca", "O", "O", "O", "O", "O", "O", "O", "O", "O", "O", "O", "O", "O", "O", "O", "O", "O", "O", "O", "O", "O", "O", "O", "O", "O", "O", "O", "O", "O", "O", "O", "O", "O", "O", "O", "O", "O", "O", "O", "Zr", "Zr", "Zr", "Zr", "Zr", "Zr", "Zr", "Zr", "Zr", "Zr", "Ti", "Ti", "Ti", "Sr", "Sr", "Sr", "Sr", "Sr", "Sr", "Sr", "Sr", "Sr", "Sr", "Sr", "Sr", "Sr"], "cell": [[5.658, 0.0, 0.0], [0.0, 5.658, 0.0], [0.025493, -0.018752, 48.761346]], "positions": [[1.176567, 1.655357, 48.355668], [1.151074, 1.674109, 7.607085], [1.151074, 1.674109, 15.619848], [4.004111, 1.181373, 8.306268], [4.004111, 1.181373, 16.319031], [1.679382, 4.457874, 48.467841], [1.653889, 4.476627, 7.719258], [1.653889, 4.476627, 15.732021], [4.506926, 3.983891, 8.418441], [4.506926, 3.983891, 16.431204], [0.416208, 0.239797, 2.003191], [0.416208, 0.239797, 10.015954], [0.416208, 0.239797, 18.028717], [2.303076, 2.872284, 2.003191], [2.303076, 2.872284, 10.015954], [2.303076, 2.872284, 18.028717], [1.151074, 1.674109, 4.41206], [1.151074, 1.674109, 12.424823], [1.151074, 1.674109, 20.437586], [4.004111, 1.181373, 3.712877], [4.004111, 1.181373, 11.72564], [4.004111, 1.181373, 19.738403], [1.653889, 4.476627, 4.299887], [1.653889, 4.476627, 12.31265], [1.653889, 4.476627, 20.325413], [4.506926, 3.983891, 3.600704], [4.506926, 3.983891, 11.613467], [4.506926, 3.983891, 19.62623], [5.241792, 5.418203, 6.009572], [5.241792, 5.418203, 14.022335], [3.354924, 2.785716, 6.009572], [3.354924, 2.785716, 14.022335], [3.354924, 2.785716, 22.035098], [0.0, 0.0, -0.0], [5.658, 0.0, 8.012763], [5.658, 0.0, 16.025526], [2.829, 2.829, 8.012763], [2.829, 2.829, 16.025526], [5.658, 0.0, 4.006382], [5.658, 0.0, 12.019145], [5.658, 0.0, 20.031908], [2.829, 2.829, 4.006382], [2.829, 2.829, 12.019145], [2.829, 2.829, 20.031908], [2.864913, 5.455777, 2.003191], [2.864913, 5.455777, 10.015954], [2.864913, 5.455777, 18.028717], [5.611775, 2.601161, 2.003191], [5.611775, 2.601161, 10.015954], [5.611775, 2.601161, 18.028717], [2.793087, 0.202223, 6.009572], [2.793087, 0.202223, 14.022335], [0.046225, 3.056839, 6.009572], [0.046225, 3.056839, 14.022335], [0.046225, 3.056839, 22.035098], [1.098744, 1.733644, 23.848524], [1.106588, 1.727874, 32.071985], [1.114432, 1.722104, 40.295446], [3.924739, 1.095144, 24.32147], [3.932583, 1.089374, 32.544931], [3.940427, 1.083604, 40.768392], [3.922778, 1.096587, 0.230506], [1.737182, 4.55997, 23.860458], [1.745026, 4.5542, 32.083919], [1.75287, 4.54843, 40.30738], [4.563178, 3.921472, 24.333404], [4.571022, 3.915702, 32.556865], [4.578866, 3.909932, 40.780326], [4.561217, 3.922914, 0.24244], [0.325, 0.064603, 26.157063], [0.332844, 0.058833, 34.380524], [0.340688, 0.053063, 42.603985], [2.535983, 2.87639, 26.217953], [2.543827, 2.87062, 34.441414], [2.551671, 2.86485, 42.664875], [1.343978, 1.576106, 28.432984], [1.351822, 1.570336, 36.656445], [1.359666, 1.564566, 44.879906], [4.081892, 1.330111, 27.980867], [4.089736, 1.324341, 36.204328], [4.09758, 1.318571, 44.427789], [1.587873, 4.319233, 28.424522], [1.595717, 4.313463, 36.647983], [1.603561, 4.307693, 44.871444], [4.325788, 4.07324, 27.972405], [4.333632, 4.06747, 36.195866], [4.341476, 4.0617, 44.419327], [5.336922, 5.590512, 22.024865], [5.344766, 5.584742, 30.248326], [5.35261, 5.578972, 38.471787], [5.360454, 5.573202, 46.695248], [3.133783, 2.772956, 30.187436], [3.141627, 2.767186, 38.410897], [3.149471, 2.761416, 46.634358], [5.659961, -0.001443, 24.090964], [5.667805, -0.007213, 32.314425], [5.675649, -0.012983, 40.537886], [2.830961, 2.827557, 24.090964], [2.838805, 2.821787, 32.314425], [2.846649, 2.816017, 40.537886], [2.829, 2.829, 0.0], [5.663883, -0.004327, 28.202694], [5.671727, -0.010097, 36.426155], [5.679571, -0.015867, 44.649616], [2.834883, 2.824673, 28.202694], [2.842727, 2.818902, 36.426155], [2.850571, 2.813132, 44.649616], [2.845144, 5.531995, 26.214555], [2.852988, 5.526225, 34.438016], [2.860832, 5.520455, 42.661477], [5.652563, 2.718878, 26.215579], [5.660407, 2.713108, 34.43904], [5.668251, 2.707338, 42.662501], [2.816777, 0.12312, 21.967373], [2.824621, 0.11735, 30.190834], [2.832465, 0.11158, 38.414295], [2.840309, 0.10581, 46.637756], [0.017202, 2.930468, 30.18981], [0.025046, 2.924697, 38.413271], [0.03289, 2.918928, 46.636732]]}, "structure_after_relaxing_A": {"symbols": ["O", "O", "O", "O", "O", "O", "O", "O", "O", "O", "O", "O", "O", "O", "O", "O", "O", "O", "O", "O", "O", "O", "O", "O", "O", "O", "O", "O", "O", "O", "O", "O", "O", "Sn", "Sn", "Sn", "Sn", "Sn", "Sn", "Sn", "Sn", "Sn", "Sn", "Sn", "Sr", "Sr", "Sr", "Ca", "Ca", "Ca", "Sr", "Sr", "Ca", "Ca", "Ca", "O", "O", "O", "O", "O", "O", "O", "O", "O", "O", "O", "O", "O", "O", "O", "O", "O", "O", "O", "O", "O", "O", "O", "O", "O", "O", "O", "O", "O", "O", "O", "O", "O", "O", "O", "O", "O", "O", "O", "Zr", "Zr", "Zr", "Zr", "Zr", "Zr", "Zr", "Zr", "Zr", "Zr", "Ti", "Ti", "Ti", "Sr", "Sr", "Sr", "Sr", "Sr", "Sr", "Sr", "Sr", "Sr", "Sr", "Sr", "Sr", "Sr"], "cell": [[5.658, 0.0, 0.0], [0.0, 5.658, 0.0], [0.025493, -0.018752, 48.761346]], "positions": [[1.2001, 1.601937, 48.409104], [1.151074, 1.674109, 7.607085], [1.149934, 1.672713, 15.620092], [4.004111, 1.181373, 8.306268], [4.004005, 1.178209, 16.321938], [1.70053, 4.480755, 48.456804], [1.653889, 4.476627, 7.719258], [1.654112, 4.474166, 15.73234], [4.506926, 3.983891, 8.418441], [4.506986, 3.981095, 16.431499], [0.406546, 0.231799, 2.004112], [0.416208, 0.239797, 10.015954], [0.418633, 0.236386, 18.02821], [2.345139, 2.866042, 2.002552], [2.303076, 2.872284, 10.015954], [2.302898, 2.867316, 18.032064], [1.144244, 1.682523, 4.405869], [1.151074, 1.674109, 12.424823], [1.152394, 1.664791, 20.448445], [4.000724, 1.180375, 3.709159], [4.004111, 1.181373, 11.72564], [4.00362, 1.16978, 19.748022], [1.657722, 4.484605, 4.293954], [1.653889, 4.476627, 12.31265], [1.660764, 4.472213, 20.33321], [4.51063, 3.984541, 3.58768], [4.506926, 3.983891, 11.613467], [4.515523, 3.966585, 19.627812], [5.241079, 5.417101, 6.008768], [5.241792, 5.418203, 14.022335], [3.355423, 2.787281, 6.008195], [3.354924, 2.785716, 14.022335], [3.317031, 2.793753, 22.046318], [0.011735, -0.027792, -0.014907], [5.658, 0.0, 8.012763], [5.658215, -0.002884, 16.025359], [2.829, 2.829, 8.012763], [2.82847, 2.825945, 16.027422], [5.65749, 0.001445, 4.005017], [5.658, 0.0, 12.019145], [5.660035, -0.010804, 20.028018], [2.830788, 2.835168, 4.004837], [2.829, 2.829, 12.019145], [2.829005, 2.818704, 20.03854], [2.871622, 5.47296, 1.980182], [2.864913, 5.455777, 10.015954], [2.867227, 5.448122, 18.034516], [5.643677, 2.601617, 2.010933], [5.611775, 2.601161, 10.015954], [5.611481, 2.594596, 18.025123], [2.792036, 0.205588, 6.005991], [2.793087, 0.202223, 14.022335], [0.047162, 3.057792, 6.010414], [0.046225, 3.056839, 14.022335], [0.008599, 3.04372, 22.012313], [1.086786, 1.765916, 23.705927], [1.106588, 1.727874, 32.071985], [1.113581, 1.720259, 40.293345], [3.923744, 1.116147, 24.366864], [3.932583, 1.089374, 32.544931], [3.938815, 1.08166, 40.764476], [4.021505, 1.147665, 0.191016], [1.721236, 4.568158, 23.908597], [1.745026, 4.5542, 32.083919], [1.752005, 4.548103, 40.311467], [4.536184, 3.971198, 24.410765], [4.571022, 3.915702, 32.556865], [4.577527, 3.909281, 40.783153], [4.548684, 3.951927, 0.331266], [0.34573, 0.129634, 26.149183], [0.332844, 0.058833, 34.380524], [0.335405, 0.059892, 42.612382], [2.510885, 2.852067, 26.228065], [2.543827, 2.87062, 34.441414], [2.547944, 2.851396, 42.660443], [1.351116, 1.575008, 28.461027], [1.351822, 1.570336, 36.656445], [1.360038, 1.556273, 44.892334], [4.088016, 1.344474, 27.991752], [4.089736, 1.324341, 36.204328], [4.095535, 1.315597, 44.432724], [1.578748, 4.31834, 28.417048], [1.595717, 4.313463, 36.647983], [1.595505, 4.299457, 44.856981], [4.316721, 4.089476, 27.957917], [4.333632, 4.06747, 36.195866], [4.333509, 4.063475, 44.394557], [5.279713, 5.431562, 22.029929], [5.344885, 5.581874, 30.245713], [5.35261, 5.578972, 38.471787], [5.335638, 5.524838, 46.708451], [3.13643, 2.7871, 30.189548], [3.141627, 2.767186, 38.410897], [3.172077, 2.790305, 46.612945], [5.649706, 0.028977, 24.077107], [5.667805, -0.007213, 32.314425], [5.674547, -0.013931, 40.541717], [2.832965, 2.849149, 24.115559], [2.838805, 2.821787, 32.314425], [2.846095, 2.814144, 40.535657], [2.827397, 2.808337, -0.050454], [5.666622, 0.004869, 28.19672], [5.671727, -0.010097, 36.426155], [5.671276, -0.020501, 44.661252], [2.829801, 2.823456, 28.209557], [2.842727, 2.818902, 36.426155], [2.851986, 2.815557, 44.637322], [2.852196, 5.529069, 26.226069], [2.852988, 5.526225, 34.438016], [2.856945, 5.521682, 42.659347], [5.641481, 2.732419, 26.227525], [5.660407, 2.713108, 34.43904], [5.668227, 2.703341, 42.663941], [2.792784, 0.191247, 22.059374], [2.825377, 0.115015, 30.191661], [2.832465, 0.11158, 38.414295], [2.820112, 0.1062, 46.621973], [0.016381, 2.936401, 30.192819], [0.025046, 2.924697, 38.413271], [0.044644, 2.913383, 46.640646]]}}, "run_times": ["r²SCAN relaxation of a strained layer in the DFT code, 4 runs (20 atoms): 29 to 52 s each on 16 vCPUs (AMD EPYC).", "r²SCAN bands and permittivity of a strained layer in the DFT code, 2 runs (20 atoms): 93 to 115 s each on 16 vCPUs (AMD EPYC).", "r²SCAN, HSE06, dielectric-dependent hybrid and spin–orbit levels of a strained layer in the DFT code, 2 runs (20 atoms): 149 to 206 s each on 16 vCPUs (AMD EPYC, Intel Xeon).", "r²SCAN relaxation of the superlattice (120 atoms): 163 s on 16 vCPUs (AMD EPYC)."]}